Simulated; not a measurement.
{"formula": "KAcSiSe4", "space_group": "P2_1/m", "property": "relaxed structure and formation energy", "method": {"name": "r²SCAN+rVV10", "program": "dft", "known_error": "On compounds with a large volume per atom in our tests, it missed measured formation enthalpies by 0.06 eV per atom and volumes by 1.7% on average."}, "notes": ["A learned potential took the relaxation's first steps, and DFT finished it. No distortion of lower symmetry was looked for, except any that an order of spins or orbitals brings, so the crystal may be unstable against one.", "The values with spin–orbit coupling rest on a further run, with no atom moved. All the others leave it out.", "The hull is built from a list of measured and predicted phases of these elements, in the same method. Most of those were relaxed by a learned potential and then loosely by DFT, which in a few left the potential's cell as it was.", "A label such as Se1 counts that element's sites, in the structure's order.", "The formation energy is relative to bcc K, fcc Ac, diamond Si and trigonal Se.", "Our list of phases has no other structure of this formula, so none was compared.", "Actinium has no stable isotope, so this crystal is radioactive.", "The gap in r²SCAN+rVV10 is typically 20 to 30% too narrow, by our tests."], "structure": {"cell": {"a": 6.932, "b": 6.962, "c": 9.009, "beta": 107.52}, "sites": [["K", "2e", 0.224, 0.25, 0.4318], ["Ac", "2e", 0.2675, 0.25, 0.9474], ["Si", "2e", 0.7064, 0.25, 0.8017], ["Se", "2e", 0.8801, 0.25, 0.0627], ["Se", "2e", 0.9043, 0.25, 0.6454], ["Se", "4f", 0.4943, 0.5056, 0.757]], "relaxed_in": "r²SCAN+rVV10", "before_relaxation": {"source": "a calculated one from the Alexandria database", "space_group": "P2_1/m", "cell": {"a": 7.03, "b": 7.03, "c": 9.313, "beta": 106.76}, "sites": [["K", "2e", 0.235, 0.25, 0.4363], ["Ac", "2e", 0.2655, 0.25, 0.9475], ["Si", "2e", 0.7107, 0.25, 0.8102], ["Se", "2e", 0.8831, 0.25, 0.0621], ["Se", "2e", 0.9081, 0.25, 0.656], ["Se", "4f", 0.4992, 0.5053, 0.7676]]}}, "values": {"formation_energy_eV_per_atom": -1.516, "energy_above_hull_meV_per_atom": 0, "cohesive_energy_eV_per_atom": 4.43, "band_gap_eV": 2.63, "gap_is_direct": false, "least_direct_gap_eV": 2.68, "density_g_per_cm3": 4.89, "volume_Å3_per_atom": 29.62, "magnetic_order": "none", "formation_energy_with_spin_orbit_eV_per_atom": -1.512, "band_gap_with_spin_orbit_eV": 2.58, "least_direct_gap_with_spin_orbit_eV": 2.66, "dimensions_of_bonding": 3, "is_polar": false, "nearest_neighbours_Å": {"Si–Se": 2.24, "Ac–Se": 3.1, "K–Se": 3.34}, "neighbours": {"K": "8 Se at 3.34 to 3.61 Å", "Ac": "8 Se (6 at 3.10 to 3.19 and 2 at 3.62 Å) [1 more Se at 4.06 Å]", "Si": "4 Se (1 at 2.24, 2 at 2.27 and 1 at 2.30 Å) [SiSe₄ tetrahedron, angles 104 to 114°]", "Se1": "1 Si at 2.30 Å, 3 Ac (1 at 3.16 and 2 at 3.62 Å) and 1 K at 3.46 Å", "Se2": "1 Si at 2.24 Å, 1 Ac at 3.10 Å and 3 K (1 at 3.34 and 2 at 3.61 Å)", "Se3": "1 Si at 2.27 Å, 2 Ac at 3.17 and 3.19 Å and 2 K at 3.41 and 3.46 Å"}, "shortest_distances_of_other_pairs_Å": {"Ac–Si": 3.66, "K–Si": 3.95}, "lowest_mixture_of_other_formulas": [{"formula": "K2Si2Se5", "space_group": "P2_1/c", "share_of_atoms": 0.551, "formation_energy_eV_per_atom": -0.95, "structure_is_by_analogy": true}, {"formula": "KAc5Se8", "space_group": "I-4", "share_of_atoms": 0.286, "formation_energy_eV_per_atom": -2.332, "structure_is_from": "Alexandria"}, {"formula": "AcSiSe3", "space_group": "P2_1/c", "share_of_atoms": 0.102, "formation_energy_eV_per_atom": -1.51, "structure_is_from": "Alexandria"}, {"formula": "AcSe2", "space_group": "P2_1/c", "share_of_atoms": 0.061, "formation_energy_eV_per_atom": -2.076, "structure_is_by_analogy": true}], "energy_above_that_mixture_meV_per_atom": -45}, "notes_on_the_results": {"notes": ["Through its 8 Se, Ac shares edges with 4 Ac and 4 Si, and corners with 2 Ac. Through its 4 Se, Si shares edges with 4 Ac. That count leaves out K.", "The relaxed crystal is itself among the listed phases, one built by analogy with a form of KLaSiSe₄.", "No moments survive from a start with parallel spins.", "The band gap is indirect, from Γ to the zone-boundary point k = (0.5, 0, 0). The least direct gap lies at the zone-boundary point k = (0.5, 0, 0). Here k is in the reciprocal axes of the conventional cell."]}, "run_times": {"relaxation_and_ground_state": ["The learned potential PET-MAD, first guess at the structure, which DFT may not use (14 atoms): 10 s on 4 vCPUs (AMD EPYC).", "r²SCAN+rVV10 single point, 2 runs (14 atoms): 43 s (18 k-points) and 2.4 min (24 k-points, spin-polarised) on 4 vCPUs (Intel Xeon).", "r²SCAN+rVV10 single point (14 atoms, 96 k-points): 25 s on 16 vCPUs (Intel Xeon).", "r²SCAN+rVV10 relaxation (14 atoms, 24 k-points, 9 steps): 2.0 min on 16 vCPUs (Intel Xeon).", "r²SCAN+rVV10 single point with band energies, 2 runs (14 atoms, 24 k-points): 14 s (bands at 23 k-points) and 37 s (bands at 76 k-points) on 16 vCPUs (Intel Xeon).", "r²SCAN+rVV10+SOC single point with band energies (14 atoms, 18 k-points, bands at 14 k-points): 2.4 min on 16 vCPUs (Intel Xeon).", "Together these used 1.7 vCPU-hours."]}}